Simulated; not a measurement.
{"formula": "La3BiO7", "space_group": "Cmcm", "property": "surface energy and band edges", "of": {"face": "(1 1 0)", "terminations": ["3 O, with La2Bi2 at 0.47 Å beneath it as cut", "2 O, with 2 O at 0.30 Å and La at 0.96 Å beneath it as cut"]}, "method": {"name": "r²SCAN on a slab", "program": "dft"}, "notes": ["The cut breaks 9.1 La–O (2.35 to 2.76 Å) and 3.7 Bi–O (2.09 Å) bonds per nm², for the two new faces together.", "The slab's two sides differ, so its energy and stress are their means, and any pair of numbers is in the order of the terminations.", "The slab is bare and stoichiometric. A learned potential (PET-OMat) chose its cut.", "The values leave out spin–orbit coupling.", "The remaining notes are on the crystal's structure and ground state.", "The gap in r²SCAN is typically 20 to 30% too narrow, by our tests."], "caution": "Some of these results are doubtful; see the notes after them.", "values": {"mean_surface_energy_J_per_m2": null, "ionisation_energy_eV": null, "electron_affinity_eV": null}, "structure": {"cell": {"a": 7.856, "b": 11.203, "c": 7.996}, "sites": [["La", "4a", 0, 0, 0], ["La", "8g", 0.2358, 0.2642, 0.25], ["Bi", "4b", 0, 0.5, 0], ["O", "4c", 0, 0.1349, 0.25], ["O", "4c", 0, 0.4314, 0.25], ["O", "4c", 0, 0.8718, 0.25], ["O", "16h", 0.198, 0.3763, 0.5275]], "relaxed_in": "r²SCAN", "starting_structure": "a calculated one from the Alexandria database", "slab": {"atoms": 66, "thickness_A": 19.3, "surface_cell": {"a": 6.84, "b": 8.0, "gamma": 90.0}}}, "ground_state": {"method": "r²SCAN", "program": "dft", "energy_above_hull_meV_per_atom": 0, "magnetic_order": "none"}, "notes_on_the_results": {"notes": ["As cut, the slab has an electric field inside, from a polar cut or from charge that passes between its sides, and it wasn't relaxed. Another termination of this face needn't have one. Such a field tilts a slab's levels, and makes its energy depend on its thickness. So its figures are unreliable, and none is given as a value."], "on_the_method": {"known_error": "None applies, since it gives no value."}}, "run_times": {"this_property": ["The learned potential PET-OMat, first guess at the structure, which DFT may not use (22 atoms): 9 s on 4 vCPUs (AMD EPYC).", "The learned potential PET-OMat, screening and relaxations of candidate slabs, 4 runs: from 2.5 min (at most 128 atoms, 1 face) to 6.9 min (at most 128 atoms, 13 faces) on 16 vCPUs, summing to 16 min.", "r²SCAN relaxation in a fixed cell, 3 runs (88 atoms, 6 k-points, cell with vacuum): from 44 s (7 steps) to 3.0 min (13 steps) on 16 vCPUs, summing to 4.5 min.", "r²SCAN single point, 5 runs: from 65 s (44 atoms, 24 k-points) to 4.4 min (88 atoms, 6 k-points, cell with vacuum) on 4 vCPUs, summing to 9.6 min.", "r²SCAN single point, 2 runs (88 atoms, cell with vacuum): 28 s (6 k-points) and 72 s (12 k-points) on 16 vCPUs.", "r²SCAN relaxation in a fixed cell, 9 runs (cell with vacuum): from 44 s (44 atoms, 9 k-points, 7 steps) to 5.8 min (132 atoms, 6 k-points, 10 steps) on 16 vCPUs, summing to 17 min.", "r²SCAN single point (132 atoms, 6 k-points, cell with vacuum): 5 s on one H100 GPU.", "r²SCAN single point, 17 runs (cell with vacuum): from 22 s (66 atoms, 9 k-points) to 3.6 min (132 atoms, 12 k-points) on 16 vCPUs, summing to 19 min.", "r²SCAN single point, 5 runs: from 20 s (22 atoms, 36 k-points) to 2.7 min (22 atoms, 616 k-points) on 4 vCPUs (Intel Xeon), summing to 5.6 min.", "r²SCAN single point with band energies, 6 runs (cell with vacuum): from 69 s (66 atoms, 9 k-points, bands at 13 k-points) to 7.1 min (132 atoms, 12 k-points, bands at 14 k-points) on 16 vCPUs (Intel Xeon), summing to 24 min.", "r²SCAN single point with band energies, 2 runs (22 atoms, bands at 1 k-point): 14 s (3×3×3 k-mesh) and 24 s (36 k-points) on 4 vCPUs (Intel Xeon).", "HSE06 single point with band energies (22 atoms, 36 k-points, bands at 1 k-point): 68 s on 16 vCPUs (Intel Xeon).", "HSE06 single point, 6 runs (cell with vacuum): from 54 s (44 atoms, 4 k-points) to 19 min (88 atoms, 6 k-points) on 16 vCPUs (Intel Xeon), summing to 33 min.", "Together these used 32 vCPU-hours and 5 s of an H100.", "These runs were for 7 cuts of its faces together."]}}